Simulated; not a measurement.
{"formula": "CaHfSb", "space_group": "P4/nmm", "property": "optical response and colour of a metal", "method": {"name": "r²SCAN+rVV10", "program": "dft", "known_error": "In our tests on 21 metals, its reflectance near 633 nm missed the measured one by 4 percentage points in the median, but by 19 to 28 in copper, TiN and AuAl₂, and in an earlier test by 38 in VN."}, "notes": ["The spectrum is that of independent particles, without local fields or spin–orbit coupling. The free electrons' damping isn't calculated, but taken as 0.1 eV. The transitions between bands are smeared by 0.1 eV, and their lifetimes, which would smooth peaks and dips, are left out.", "A reflectance is a flat surface's at normal incidence, and the colour is that of its mirror reflection in daylight. They and ε are means over polarisations. The film is free-standing and has that mean ε, and the sunlight is AM1.5G. The sphere is far smaller than the wavelength, and a value for a range is a mean over photon energy. The dip is the lowest clear local minimum from 390 to 750 nm, and its place is only rough.", "The lowest plasmon is taken as the first energy at which ε₁ rises through zero with an ε₂ under 2, or under 5 if that zero is sharp. The strongest peak of energy loss can lie far higher. Over 8 eV ε₁ often grazes zero, so the plasmon can be many eV wide, and another zero could have counted. Its energy hasn't been tested against measurement."], "values": {"unscreened_plasma_energy_of_free_electrons_eV": 2.87, "least_unscreened_plasma_energy_over_polarisations_eV": 0.85, "polarisation_of_plasmon_and_onset": "across c", "lowest_plasmon_eV": 14.85, "interband_onset_eV": 0.55, "reflectance_percent": {"450 nm": 38, "550 nm": 30, "633 nm": 44, "650 nm": 46}, "permittivity_at_633_nm": {"ε1": 1.2, "ε2": 12}, "dip_in_reflectance": {"wavelength_nm": 540, "reflectance_percent": 30}, "interband_ε2": {"0.5 eV": 0.5, "0.75 eV": 5.5, "1 eV": 11, "1.25 eV": 17, "1.5 eV": 17, "2 eV": 11, "3 eV": 11, "5 eV": 8.1}, "colour_CIELAB": {"L*": 65, "a*": 10, "b*": -5, "C*": 11}, "sunlight_absorbed_by_an_opaque_piece_percent": 57, "daylight_through_a_10_nm_film_percent": 45, "width_of_hyperbolic_range_eV": 0.3, "absorption_of_a_small_sphere_in_water_um2_per_um3": {"400 to 700 nm": 13, "700 to 1350 nm": 5.2}, "mean_interband_ε2_from_800_to_2500_nm": 11}, "structure": {"origin_choice": 2, "cell": {"a": 4.326, "c": 8.288}, "sites": [["Ca", "2c", 0.25, 0.25, 0.3437], ["Hf", "2a", 0.75, 0.25, 0], ["Sb", "2c", 0.25, 0.25, 0.7424]], "relaxed_in": "r²SCAN+rVV10", "starting_structure": "a calculated one from the Alexandria database"}, "ground_state": {"method": "r²SCAN+rVV10", "program": "dft", "energy_above_hull_meV_per_atom": 75, "magnetic_order": "none"}, "notes_on_the_results": {"notes": ["The free electrons' plasma energy is 2.87 eV (3.5 across c and 0.8 along c). The plasmon is given for light polarised across c, where the crystal conducts best. That polarisation's ε₁ first rises through zero at 0.67 eV, but with an ε₂ of 8.1 that is too damped to count as a plasmon. The lowest zero that is sharp, or has little loss, is the plasmon at 14.85 eV.", "Up to 8 eV, the mean ε₂ of the transitions between bands has local peaks of 19 at 1.4 eV and 13 at 3.3 eV. For light polarised across c, the ε₂ of the transitions between bands first reaches 1 at 0.55 eV. A clear window, in which it stays under 1 just above the plasmon, is looked for only where the plasmon lies under 5 eV.", "At 633 nm, depending on the polarisation, it reflects 45% across c and 42% along c, a contrast of 3 points.", "Between 0.5 and 5 eV, a small sphere of it in water absorbs with its most prominent peak at 2.05 eV, where its cross-section for each volume is 18 μm² per μm³ and ε is 1.5 + 7.1i for the polarisation that absorbs most. By 5 eV that cross-section has risen further, to 51. The sphere's plasmon needs ε₁ near −3.5 and a small ε₂.", "From 0.3 eV, the lowest energy that is looked at, to 0.60 eV the crystal is hyperbolic: ε₁ is negative for one polarisation and positive for another, and in both larger in size than ε₂. The loss matters least at 0.41 eV, where ε is −46 + 17i across c and 15 + 1.3i along c. Its upper end is set by the negative ε₁, and just beyond it ε is −6.7 + 7.3i across c."]}, "run_times": {"this_property": ["r²SCAN+rVV10 single point with independent-particle optics (6 atoms, 384 k-points, 192-point k-mesh for the optics, 116 bands, k·p interpolation between the k-points): 55 s on 4 vCPUs (AMD EPYC)."]}}